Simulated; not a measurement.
{"formula": "Sr2PH", "space_group": "P2_1/c", "property": "orbital make-up of the electronic states", "method": {"name": "r²SCAN, with Löwdin's projections of the states", "program": "our DFT code", "known_error": "In our tests on 61 crystals, our DFT code and VASP agreed within 0.05 eV on a centre and 1 point on a share nine times in ten, but another choice of orbitals often changes a share by 10 to 60% of itself, and typically moves a centre by 0.1 eV, or by 0.3 for an early metal's d and 0.7 for a metal's p."}, "notes": ["Our DFT code projects the states on free atoms' orbitals, made orthogonal by Löwdin's method, and our own script averages over energy, so counts and shares are approximate.", "A shell's centre is the mean energy of the middle 80% of its filled states, over all its element's atoms, and its marks are the means around their 10% and 90% points. Its count includes its share of the bonds, so a formally empty shell has one too.", "Energies are from the valence-band top, and states are counted down to −12 eV, or −17 for P 3p. A shell may have gaps between its marks, so its centre is a mean and needn't be a level. Weight in a distant band can pull a mark far out, and the centre too.", "The shares of the highest filled and the lowest empty state are means over any states that are degenerate with them. Those within 0.3 eV can differ, since a flatter band nearby can outweigh that state.", "The rest of the states lies in shells that aren't named, such as most elements' outer s, or in no orbital, as between the atoms. Most metals' empty p shells aren't projected on, so their neighbours' counts and shares take in part of that weight.", "The empty d shell of Sr is projected on for the shares, and not for the counts.", "The d shell of Sr is wide enough to take in part of the neighbours' states, so its weight in the filled states can be too high.", "The remaining notes are on the crystal's structure and ground state.", "The gap in r²SCAN is typically 20 to 30% too narrow, by our tests."], "values": {"filled_shells": {"P 3p": {"electrons_per_atom": 5.0, "centre_eV": -0.79, "lower_mark_eV": -1.5, "upper_mark_eV": -0.4}, "H 1s": {"electrons_per_atom": 1.6, "centre_eV": -2.96, "lower_mark_eV": -3.6, "upper_mark_eV": -1.4}}, "shares_within_0.3_eV_of_the_valence_band_top_percent": {"P 3p": 79, "Sr 4d": 17, "H 1s": 1, "the rest": 3}, "shares_within_0.3_eV_of_the_conduction_band_bottom_percent": {"Sr 4d": 85, "P 3p": 4, "the rest": 10}, "shares_of_the_highest_filled_state_percent": {"P 3p": 85, "Sr 4d": 10, "H 1s": 1, "the rest": 3}, "shares_of_the_lowest_empty_state_percent": {"Sr 4d": 83, "P 3p": 2, "the rest": 15}}, "structure": {"cell": {"a": 7.302, "b": 7.884, "c": 7.114, "beta": 103.63}, "sites": [["Sr", "4e", 0.0692, 0.1245, 0.2685], ["Sr", "4e", 0.4193, 0.7402, 0.4845], ["P", "4e", 0.2982, 0.0612, 0.6884], ["H", "4e", 0.1414, 0.6517, 0.631]], "relaxed_in": "r²SCAN", "starting_structure": "a calculated one from the Alexandria database"}, "ground_state": {"method": "r²SCAN", "program": "our DFT code", "energy_above_hull_meV_per_atom": 0, "magnetic_order": "none"}, "run_times": {"this_property": ["Our DFT code, r²SCAN single point with density of states, 2 runs (16 atoms, 4×4×4 k-mesh, 448-point k-mesh for the density of states): 20 to 48 s each on 16 vCPUs.", "Of these, the runs added for the analysis of the shells (methods run: r²SCAN) used 13 vCPU-minutes.", "Of these, the runs added for the analysis of the band edges (methods run: r²SCAN) used 5.3 vCPU-minutes.", "A calculation may also rest on runs that weren't added for it."]}}